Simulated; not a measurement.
{"formula": "Rb6I5Br", "space_group": "C2/m", "property": "electric field gradients and quadrupole couplings", "method": {"name": "r²SCAN+rVV10", "program": "dft", "known_error": "In our tests on 74 crystals, 83 quadrupole couplings of various elements lay typically 10% from the measured ones, and within 25% four times in five, though small ones can be far off."}, "notes": ["The gradients are for atoms at rest. Vzz is the tensor's principal value of largest size. A coupling is the size of eQVzz/h, for the isotope's tabulated quadrupole moment Q (Stone, IAEA, INDC(NDS)-0833, 2021). A site's number counts its element's sites in the structure's order.", "Spin–orbit coupling is left out, which can move the gradients at and beside I. In our tests it moved some heavy elements' by next to nothing, and Bi's in Bi₂Se₃ by over half.", "The remaining notes are on the crystal's structure and ground state.", "The gap of a halide in r²SCAN+rVV10 is typically 25 to 35% too narrow, by our tests.", "With spin–orbit coupling a gap in r²SCAN+rVV10 is usually too narrow, so it needn't be nearer the real one than the gap without."], "structure": {"cell": {"a": 8.855, "b": 15.332, "c": 8.851, "beta": 109.5}, "sites": [["Rb", "4i", 0.2603, 0, 0.7456], ["Rb", "8j", 0.2418, 0.339, 0.7429], ["I", "2a", 0, 0, 0], ["I", "4g", 0, 0.3293, 0], ["I", "4h", 0, 0.1659, 0.5], ["Br", "2d", 0, 0.5, 0.5]], "relaxed_in": "r²SCAN+rVV10", "starting_structure": "a calculated one from the Alexandria database"}, "values": {"sites": {"Rb1": {"Vzz_1e21_V_per_m2": 0.52, "asymmetry": 0.56, "isotope": "87Rb", "quadrupole_coupling_size_MHz": 1.68, "highest_NQR_line_MHz": 0.885}, "Rb2": {"Vzz_1e21_V_per_m2": 0.47, "asymmetry": 0.37, "isotope": "87Rb", "quadrupole_coupling_size_MHz": 1.51, "highest_NQR_line_MHz": 0.771}, "I1": {"Vzz_1e21_V_per_m2": -2.01, "asymmetry": 0.31, "isotope": "127I", "quadrupole_coupling_size_MHz": 33.4, "highest_NQR_line_MHz": 9.83}, "I2": {"Vzz_1e21_V_per_m2": -1.24, "asymmetry": 0.3, "isotope": "127I", "quadrupole_coupling_size_MHz": 20.7, "highest_NQR_line_MHz": 6.11}, "I3": {"Vzz_1e21_V_per_m2": -1.36, "asymmetry": 0.03, "isotope": "127I", "quadrupole_coupling_size_MHz": 22.7, "highest_NQR_line_MHz": 6.8}, "Br": {"Vzz_1e21_V_per_m2": 0.25, "asymmetry": 0.25, "Vzz_axis": "at 72° to its shortest bond (to Rb)", "isotope": "79Br", "quadrupole_coupling_size_MHz": 1.84, "highest_NQR_line_MHz": 0.932}}}, "ground_state": {"method": "r²SCAN+rVV10", "program": "dft", "energy_above_hull_meV_per_atom": 4, "magnetic_order": "none"}, "notes_on_the_results": {"notes": ["By Löwdin's projections, Br's p orbital along the axis of Vzz holds 1.93 electrons, and the two across it 1.93 each on average. These counts move charge from anions to cations, so they compare only between sites with like neighbours, and to about 0.03 electron. In our tests an imbalance of under 0.2 electron followed the gradient poorly."]}, "run_times": {"this_property": ["r²SCAN+rVV10 single point with electric field gradients (12 atoms, 80 k-points): 16 s on 16 vCPUs (Intel Xeon).", "r²SCAN+rVV10 single point (12 atoms, 80 k-points): 23 s on 16 vCPUs (Intel Xeon).", "Together these used 10 vCPU-minutes."]}}